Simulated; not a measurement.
{"formula": "Mg5AgIn6", "space_group": "Immm", "property": "Bader charges", "method": {"name": "r²SCAN, with Bader's analysis of the density", "program": "our DFT code", "known_error": "In our tests on over 100 crystals, our DFT code's and VASP's mean charges of an element differed by 0.01 e in the median, and by about 0.3 e at most, in perchlorates, where our DFT code's match a calculation with all the electrons."}, "notes": ["Sites are numbered by element in the order of the structure's list, and are given only where an element's atoms differ by 0.05 e or more.", "A Bader charge is not an oxidation state: in a salt it's usually smaller, and in an alloy it also counts how the atoms share the space.", "Our own script averages the atoms' charges, and gives any maximum of the density on a bond between two like atoms of a non-metal or metalloid to those atoms.", "Electrons between the atoms, as in an electride, count as an atom's unless the density has a maximum there."], "values": {"mean_charges_e": {"Mg": 1.45, "Ag": -0.65, "In": -1.1}, "charges_of_unlike_sites_e": {"In1": -0.99, "In2": -1.15}, "mean_basin_volumes_Å3": {"Mg": 7.9, "Ag": 25.1, "In": 33.7}}, "structure": {"cell": {"a": 4.497, "b": 8.801, "c": 13.484}, "sites": [["Mg", "2a", 0, 0, 0], ["Mg", "4i", 0, 0, 0.3439], ["Mg", "4j", 0.5, 0, 0.1693], ["Ag", "2d", 0.5, 0, 0.5], ["In", "4h", 0, 0.2545, 0.5], ["In", "8l", 0, 0.2492, 0.1659]], "relaxed_in": "r²SCAN", "starting_structure": "a calculated one from the Alexandria database"}, "ground_state": {"method": "r²SCAN", "program": "our DFT code", "energy_above_hull_meV_per_atom": 20, "magnetic_order": "none"}, "run_times": {"this_property": ["Our DFT code, r²SCAN single point with Bader charges (12 atoms, 324 k-points): 32 s on 4 vCPUs (AMD EPYC)."]}}